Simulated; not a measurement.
{"series": "A surface atom takes its neighbour's end group and leaves with two (the surface: Si(100)-(2×1), with one Cl on each dimer atom; the site: 1; the atom's end groups: Cl; the atom's bonds to the solid: 3; the group that moves: Cl)", "what_changes": "the atom's replaced neighbours", "about": "These values are gathered from the members' own records, and the series may have further members that aren't given here. A pair of members is compared in the methods that have both. The methods disagree on it if two put it in opposite orders, each by more than any stated margin, and it's otherwise too close to tell if one is within that margin. Signs are counted likewise. A percentage is null where the mean size is within the margin. Agreement between methods doesn't show that they're right.", "quantities": [{"quantity": "the barrier from the lowest earlier minimum on the surface to the saddle, in eV", "methods_and_checks": ["Plane-wave PAW DFT on slabs in the DFT code, with no zero-point terms. A learned potential proposed the structures, r²SCAN+rVV10 converged them, and any other method is a single point on those. Against seven measured activation energies of eliminations from silanes, halodisilanes and germanes in the gas, r²SCAN+rVV10 with zero-point terms was off by 0.18 eV on average (8%), and missed our mark on the changes between like reactions (0.28 eV off, or about 100% of their mean size). On those molecules ωB97M-V (7%) and CCSD(T) (5%) met our marks. Taking SiF₂, SiCl₂, GeCl₂ or GeBr₂ out of a whole dimer on a perfect (100) terrace needed about twice the energy that their measured desorption temperatures imply (2.1 eV or 93% more, for an assumed prefactor of 10¹⁴ per second), which missed our mark, so a real face probably loses them by another route. RPBE has no dispersion term, so can put a state that dispersion binds, as it does a large adsorbed molecule, far too high. The methods' agreement is therefore also counted without it."], "members": [{"member": "1 Ge", "note": "Its own record lists a doubt.", "r²SCAN+rVV10": 4.9, "HSE06-D3(BJ)": 4.92, "rev-vdW-DF2": 4.2, "RPBE": 4.19}, {"member": "2 Ge", "note": "Its own record lists a doubt. Its saddle is very loose, or another motion's.", "r²SCAN+rVV10": 4.73, "HSE06-D3(BJ)": 4.81, "rev-vdW-DF2": 3.99, "RPBE": 4.01}, {"member": "3 Ge", "note": "Its own record lists a doubt.", "r²SCAN+rVV10": 3.84, "HSE06-D3(BJ)": 3.86, "rev-vdW-DF2": 3.09, "RPBE": 3.42}, {"member": "none", "note": "Its own record lists a doubt.", "r²SCAN+rVV10": 5.08, "HSE06-D3(BJ)": 5.08, "rev-vdW-DF2": 4.43, "RPBE": 4.4}], "agreement": {"margin": 0.03, "all methods but RPBE": {"on_each_member's_sign": {"agree": 4, "disagree": 0}, "on_each_pair's_order": {"agree": 6, "disagree": 0}}, "all methods": {"on_each_member's_sign": {"agree": 4, "disagree": 0}, "on_each_pair's_order": {"agree": 6, "disagree": 0}}, "HSE06-D3(BJ) against r²SCAN+rVV10": {"on_each_member's_sign": {"agree": 4, "disagree": 0}, "on_each_pair's_order": {"agree": 6, "disagree": 0}, "mean_difference": 0.03, "mean_absolute_difference_as_percent_of_the_mean_size": 0.6, "mean_absolute_difference_in_changes_between_members_as_percent_of_their_mean_size": 6.2}, "rev-vdW-DF2 against r²SCAN+rVV10": {"on_each_member's_sign": {"agree": 4, "disagree": 0}, "on_each_pair's_order": {"agree": 6, "disagree": 0}, "mean_difference": -0.71, "mean_absolute_difference_as_percent_of_the_mean_size": 15.3, "mean_absolute_difference_in_changes_between_members_as_percent_of_their_mean_size": 8.7}, "RPBE against r²SCAN+rVV10": {"on_each_member's_sign": {"agree": 4, "disagree": 0}, "on_each_pair's_order": {"agree": 6, "disagree": 0}, "mean_difference": -0.633, "mean_absolute_difference_as_percent_of_the_mean_size": 13.6, "mean_absolute_difference_in_changes_between_members_as_percent_of_their_mean_size": 23.9}}}, {"quantity": "the largest rise on the whole way from the reactants to the products, any desorption included, in eV", "methods_and_checks": ["Plane-wave PAW DFT on slabs in the DFT code, with no zero-point terms. A learned potential proposed the structures, r²SCAN+rVV10 converged them, and any other method is a single point on those. Against seven measured activation energies of eliminations from silanes, halodisilanes and germanes in the gas, r²SCAN+rVV10 with zero-point terms was off by 0.18 eV on average (8%), and missed our mark on the changes between like reactions (0.28 eV off, or about 100% of their mean size). On those molecules ωB97M-V (7%) and CCSD(T) (5%) met our marks. Taking SiF₂, SiCl₂, GeCl₂ or GeBr₂ out of a whole dimer on a perfect (100) terrace needed about twice the energy that their measured desorption temperatures imply (2.1 eV or 93% more, for an assumed prefactor of 10¹⁴ per second), which missed our mark, so a real face probably loses them by another route. RPBE has no dispersion term, so can put a state that dispersion binds, as it does a large adsorbed molecule, far too high. The methods' agreement is therefore also counted without it."], "members": [{"member": "1 Ge", "note": "Its own record lists a doubt.", "r²SCAN+rVV10": 5.42, "HSE06-D3(BJ)": 5.62, "rev-vdW-DF2": 4.63, "RPBE": 4.21}, {"member": "2 Ge", "note": "Its own record lists a doubt.", "r²SCAN+rVV10": 5.24, "HSE06-D3(BJ)": 5.46, "rev-vdW-DF2": 4.4, "RPBE": 4.01}, {"member": "3 Ge", "note": "Its own record lists a doubt.", "r²SCAN+rVV10": 4.34, "HSE06-D3(BJ)": 4.53, "rev-vdW-DF2": 3.5, "RPBE": 3.42}, {"member": "none", "note": "Its own record lists a doubt.", "r²SCAN+rVV10": 5.61, "HSE06-D3(BJ)": 5.78, "rev-vdW-DF2": 4.85, "RPBE": 4.41}], "agreement": {"margin": 0.03, "all methods but RPBE": {"on_each_member's_sign": {"agree": 4, "disagree": 0}, "on_each_pair's_order": {"agree": 6, "disagree": 0}}, "all methods": {"on_each_member's_sign": {"agree": 4, "disagree": 0}, "on_each_pair's_order": {"agree": 6, "disagree": 0}}, "HSE06-D3(BJ) against r²SCAN+rVV10": {"on_each_member's_sign": {"agree": 4, "disagree": 0}, "on_each_pair's_order": {"agree": 6, "disagree": 0}, "mean_difference": 0.195, "mean_absolute_difference_as_percent_of_the_mean_size": 3.8, "mean_absolute_difference_in_changes_between_members_as_percent_of_their_mean_size": 4.0}, "rev-vdW-DF2 against r²SCAN+rVV10": {"on_each_member's_sign": {"agree": 4, "disagree": 0}, "on_each_pair's_order": {"agree": 6, "disagree": 0}, "mean_difference": -0.808, "mean_absolute_difference_as_percent_of_the_mean_size": 15.7, "mean_absolute_difference_in_changes_between_members_as_percent_of_their_mean_size": 7.3}, "RPBE against r²SCAN+rVV10": {"on_each_member's_sign": {"agree": 4, "disagree": 0}, "on_each_pair's_order": {"agree": 6, "disagree": 0}, "mean_difference": -1.14, "mean_absolute_difference_as_percent_of_the_mean_size": 22.1, "mean_absolute_difference_in_changes_between_members_as_percent_of_their_mean_size": 23.6}}}, {"quantity": "the reaction energy, in eV", "methods_and_checks": ["Plane-wave PAW DFT on slabs in the DFT code, with no zero-point terms. A learned potential proposed the structures, r²SCAN+rVV10 converged them, and any other method is a single point on those. Against seven measured activation energies of eliminations from silanes, halodisilanes and germanes in the gas, r²SCAN+rVV10 with zero-point terms was off by 0.18 eV on average (8%), and missed our mark on the changes between like reactions (0.28 eV off, or about 100% of their mean size). On those molecules ωB97M-V (7%) and CCSD(T) (5%) met our marks. Taking SiF₂, SiCl₂, GeCl₂ or GeBr₂ out of a whole dimer on a perfect (100) terrace needed about twice the energy that their measured desorption temperatures imply (2.1 eV or 93% more, for an assumed prefactor of 10¹⁴ per second), which missed our mark, so a real face probably loses them by another route. RPBE has no dispersion term, so can put a state that dispersion binds, as it does a large adsorbed molecule, far too high. The methods' agreement is therefore also counted without it."], "members": [{"member": "1 Ge", "note": "Its own record lists a doubt.", "r²SCAN+rVV10": 5.42, "HSE06-D3(BJ)": 5.62, "rev-vdW-DF2": 4.63, "RPBE": 3.78}, {"member": "2 Ge", "note": "Its own record lists a doubt.", "r²SCAN+rVV10": 5.24, "HSE06-D3(BJ)": 5.46, "rev-vdW-DF2": 4.4, "RPBE": 3.54}, {"member": "3 Ge", "note": "Its own record lists a doubt.", "r²SCAN+rVV10": 4.34, "HSE06-D3(BJ)": 4.53, "rev-vdW-DF2": 3.5, "RPBE": 2.61}, {"member": "none", "note": "Its own record lists a doubt.", "r²SCAN+rVV10": 5.61, "HSE06-D3(BJ)": 5.78, "rev-vdW-DF2": 4.85, "RPBE": 4.01}], "agreement": {"margin": 0.03, "all methods but RPBE": {"on_each_member's_sign": {"agree": 4, "disagree": 0}, "on_each_pair's_order": {"agree": 6, "disagree": 0}}, "all methods": {"on_each_member's_sign": {"agree": 4, "disagree": 0}, "on_each_pair's_order": {"agree": 6, "disagree": 0}}, "HSE06-D3(BJ) against r²SCAN+rVV10": {"on_each_member's_sign": {"agree": 4, "disagree": 0}, "on_each_pair's_order": {"agree": 6, "disagree": 0}, "mean_difference": 0.195, "mean_absolute_difference_as_percent_of_the_mean_size": 3.8, "mean_absolute_difference_in_changes_between_members_as_percent_of_their_mean_size": 4.0}, "rev-vdW-DF2 against r²SCAN+rVV10": {"on_each_member's_sign": {"agree": 4, "disagree": 0}, "on_each_pair's_order": {"agree": 6, "disagree": 0}, "mean_difference": -0.808, "mean_absolute_difference_as_percent_of_the_mean_size": 15.7, "mean_absolute_difference_in_changes_between_members_as_percent_of_their_mean_size": 7.3}, "RPBE against r²SCAN+rVV10": {"on_each_member's_sign": {"agree": 4, "disagree": 0}, "on_each_pair's_order": {"agree": 6, "disagree": 0}, "mean_difference": -1.67, "mean_absolute_difference_as_percent_of_the_mean_size": 32.4, "mean_absolute_difference_in_changes_between_members_as_percent_of_their_mean_size": 11.3}}}]}